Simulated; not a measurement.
{"formula": "LaAgZnAs2", "space_group": "P3m1", "property": "lattice thermal conductivity", "of": {"temperature_K": 600}, "method": {"name": "the phonons' Boltzmann equation by relaxation times, with three-phonon and isotope scattering, and wave-like tunnelling between branches, on forces from r²SCAN", "program": "The DFT code and phono3py 4.13, with our own scripts for the force constants", "known_error": "In our tests near 300 K, some in PBEsol, crystals that were too anharmonic for this method or had imaginary modes came out at 0.3 to 4 times the measured value."}, "notes": ["The crystal is taken as perfectly ordered, and any mixing of its elements on one kind of site, as in a solid solution, would usually lower the conductivity, and greatly if their masses differ widely.", "An element's sites are numbered in the order in which the structure lists them."], "caution": "Some of these results are doubtful; see the notes after them.", "structure": {"cell": {"a": 4.334, "c": 7.013}, "sites": [["La", "1a", 0, 0, 0], ["Ag", "1b", "1/3", "2/3", 0.3516], ["Zn", "1c", "2/3", "1/3", 0.6082], ["As", "1b", "1/3", "2/3", 0.7359], ["As", "1c", "2/3", "1/3", 0.2401]], "relaxed_in": "r²SCAN", "starting_structure": "a calculated one from the Materials Project"}, "values": {"conductivity_W_per_m_K": null}, "ground_state": {"method": "r²SCAN", "program": "dft", "energy_above_hull_meV_per_atom": 23, "magnetic_order": "none"}, "notes_on_the_results": {"notes": ["The conductivity isn't settled, since the fitted force constants give imaginary phonons, among them one of 8i cm⁻¹ at A (in the Brillouin zone of P3m1), moving the atoms mostly perpendicular to c, with 34% of its kinetic energy on As (18% on As2 and 15% on As1), 33% on Ag and 25% on La, which may be the fit's error or a real instability.", "With the imaginary modes simply left out, phono3py gives 0.88 W/(m K) at 600 K, as a mean over directions, with principal values from 0.53 to 1.1. That is by relaxation times and tunnelling, and without four-phonon scattering. It may be far off, and counts as no value. In our test in DFT, five real crystals with modes of up to 110i cm⁻¹ came out at 0.3 to 1.9 times their measured conductivities.", "Its harmonic spectrum, by frozen waves, leaves it unsettled whether any mode is imaginary. The lowest came out at 4i cm⁻¹ at A.", "The remaining notes are on the crystal's structure and ground state.", "At its size, the gap in r²SCAN is typically 20 to 40% too narrow, by our tests, and can be under half the real one."]}, "run_times": {"this_property": ["Drawing of randomly displaced supercells: 1 s on 4 vCPUs (AMD EPYC).", "r²SCAN single point, 156 runs: from 11 s (20 atoms, 2×2×2 k-mesh) to 40 s (30 atoms, 12 k-points) on 4 vCPUs (AMD EPYC), summing to 57 min.", "r²SCAN single point, 14 runs (30 atoms): from 10 s (16 k-points) to 22 s (3×3×3 k-mesh) on 16 vCPUs, summing to 3.4 min.", "r²SCAN DFPT permittivity and Born charges with their ground state (5 atoms, 450 k-points, 1,125-point k-mesh for the density and further k-points of its own for the field's response): 47 s on 16 vCPUs (AMD EPYC).", "phono3py, harmonic phonons, after a fit of force constants to given forces (5 atoms, 2,601 q-points): 18 s on 16 vCPUs (AMD EPYC).", "phono3py, phonon Boltzmann transport by relaxation times with three-phonon scattering, after a fit of force constants to given forces (5 atoms, 2,601 q-points): 2.2 min on 16 vCPUs (AMD EPYC).", "Together these used 5.6 vCPU-hours."]}}